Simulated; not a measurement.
{"formula": "C10H5IO3", "space_group": "P-1", "property": "refractive index and optical absorption", "method": {"name": "r²SCAN+rVV10 by independent particles, moved to HSE06's gap, without excitons, local fields, phonons or spin–orbit coupling", "program": "dft", "known_error": "In our tests on three crystals of molecules or rare-gas atoms the refractive index was 6 to 9% too high, partly because their relaxed cells are denser than the measured ones."}, "notes": ["Local fields, which are strong in a molecule or a molecular ion, would lower the index most along its bonds, and can halve the birefringence, though they hardly changed a carbonate's. If p, d or f levels of I form a band edge, spin–orbit coupling mixes them, which can brighten a weak or forbidden transition, though not one that parity forbids.", "The onsets rest on HSE06's gap, which is too narrow in such crystals, and leave out excitons, which lower a real edge and so take back much of that error, or reverse it. In our two tests, that gap lay 0.3 and 0.4 eV above the measured edge of absorption.", "Coordinates of k are in the reciprocal axes of the conventional cell.", "The remaining notes are on the crystal's structure and ground state.", "In a crystal of molecules, the gap in r²SCAN+rVV10 was typically 35 to 45% narrower than by G₀W₀ in our tests."], "caution": "Some of these results are doubtful; see the notes after them.", "values": {"refractive_index_at_long_wavelengths": 1.96, "electronic_permittivity": 3.82, "refractive_index_at_589_nm": 2.06, "refractive_index_at_589_nm_by_polarisation": {"at 4° from b": 1.65, "at 27° from a": 2.12, "at 26° from c": 2.35}, "birefringence_at_long_wavelengths": 0.574, "birefringence_at_589_nm": 0.699, "abbe_number": 10, "onset_of_direct_absorption_at_1_per_μm_eV": 3.14, "onset_above_band_gap_eV": 0.04, "onset_of_direct_absorption_at_10_per_μm_eV": 3.14, "direct_absorption_at_589_nm_per_μm": 0, "efficiency_of_an_ideal_solar_cell_0.5_μm_thick_by_direct_absorption_percent": 3.1}, "structure": {"cell": {"a": 6.511, "b": 6.634, "c": 10.384, "alpha": 78.75, "beta": 86.43, "gamma": 76.54}, "sites": [["C", "2i", 0.0146, 0.3273, 0.1628], ["C", "2i", 0.0359, 0.1705, 0.7979], ["C", "2i", 0.0436, 0.2854, 0.3054], ["C", "2i", 0.0818, 0.739, 0.4655], ["C", "2i", 0.1302, 0.1996, 0.5702], ["C", "2i", 0.1382, 0.6947, 0.6051], ["C", "2i", 0.1775, 0.7669, 0.2361], ["C", "2i", 0.1901, 0.1527, 0.7006], ["C", "2i", 0.2371, 0.7222, 0.3661], ["C", "2i", 0.2435, 0.2298, 0.3522], ["H", "2i", 0.0819, 0.1399, 0.8997], ["H", "2i", 0.1505, 0.6127, 0.869], ["H", "2i", 0.3558, 0.1066, 0.7249], ["H", "2i", 0.3833, 0.2208, 0.2892], ["H", "2i", 0.401, 0.6689, 0.3947], ["O", "2i", 0.1596, 0.2989, 0.0833], ["O", "2i", 0.291, 0.1854, 0.4784], ["O", "2i", 0.3227, 0.647, 0.6408], ["I", "2i", 0.4069, 0.7392, 0.0869]], "relaxed_in": "r²SCAN+rVV10", "starting_structure": "a measured one from the Crystallography Open Database"}, "ground_state": {"method": "r²SCAN+rVV10", "program": "dft", "energy_above_hull_meV_per_atom": 308, "magnetic_order": "none"}, "notes_on_the_results": {"notes": ["Every transition is moved up by 0.76 eV, which makes the least direct gap 3.14 eV, as in HSE06. The band gap in HSE06 is 3.10 eV, and without phonons nothing is absorbed between the two.", "The transition across r²SCAN+rVV10's least direct gap, at a point near k = (0.27, 0, −0.17), is weak: its Kane energy 2|p|²/m is 0.73 eV, as a mean over polarisations. The first transition at that point whose mean Kane energy is 1 eV or more lies 2.47 eV higher. But absorption is strong just above that gap, so the transition across the least direct gap doesn't describe the edge.", "The polarisations' onsets lie close together: their spread, from where one reaches 1 per μm to where all do, is 0.05 eV.", "Up to 10 eV, the mean ε₂, smoothed by 0.1 eV, has 6 peaks, of which the lowest in energy and the most prominent are 1.8 at 3.2 eV, 2.6 at 3.9 eV, 4.5 at 4.8 eV and 4.2 at 8.4 eV.", "Sunlight (AM1.5G) offers 1.4 mA/cm² above the band gap of 3.10 eV, of which a film 500 nm thick on a mirror, with no reflection at its front, absorbs 1.2. With only the radiative loss of a perfect absorber with that gap, a film's efficiency would be 3.1%.", "Spin–orbit coupling, which is left out, narrows the least direct gap by 0.05 eV, and may move the onsets by as much."]}, "run_times": {"this_property": ["HSE06 single point with band energies (38 atoms, 24 k-points, bands at 7 k-points): 57 s on 32 vCPUs (Intel Xeon).", "r²SCAN+rVV10 single point with independent-particle optics (38 atoms, 48 k-points, 24-point k-mesh for the optics, 179 bands, k·p interpolation between the k-points): 48 s on 16 vCPUs (Intel Xeon).", "r²SCAN+rVV10 single point with independent-particle optics (38 atoms, 48 k-points, 1 k-point for the optics, 51 empty bands): 43 s on 16 vCPUs (Intel Xeon).", "Together these used 55 vCPU-minutes."]}}